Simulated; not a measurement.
{"formula": "ScPd5Al4", "space_group": "P4/mmm", "property": "Bader charges", "method": {"name": "r²SCAN, with Bader's analysis of the density", "program": "our DFT code", "known_error": "In our tests on over 100 crystals, our DFT code's and VASP's mean charges of an element differed by 0.01 e in the median, and by about 0.3 e at most, in perchlorates, where our DFT code's match a calculation with all the electrons."}, "notes": ["Sites are numbered by element in the order of the structure's list, and are given only where an element's atoms differ by 0.05 e or more.", "A Bader charge is not an oxidation state: in a salt it's usually smaller, and in an alloy it also counts how the atoms share the space.", "Our own script averages the atoms' charges, and gives any maximum of the density on a bond between two like atoms of a non-metal or metalloid to those atoms.", "Electrons between the atoms, as in an electride, count as an atom's unless the density has a maximum there."], "values": {"mean_charges_e": {"Sc": 1.54, "Pd": -1.76, "Al": 1.81}, "charges_of_unlike_sites_e": {"Pd1": -1.8, "Pd2": -1.71, "Pd3": -1.77}, "mean_basin_volumes_Å3": {"Sc": 11.1, "Pd": 22.2, "Al": 6.7}}, "structure": {"cell": {"a": 3.057, "c": 15.934}, "sites": [["Sc", "1a", 0, 0, 0], ["Pd", "1d", 0.5, 0.5, 0.5], ["Pd", "2h", 0.5, 0.5, 0.1205], ["Pd", "2h", 0.5, 0.5, 0.3095], ["Al", "2g", 0, 0, 0.2122], ["Al", "2g", 0, 0, 0.4046]], "relaxed_in": "r²SCAN", "starting_structure": "a calculated one from the Alexandria database"}, "ground_state": {"method": "r²SCAN", "program": "our DFT code", "energy_above_hull_meV_per_atom": 48, "magnetic_order": "none"}, "run_times": {"this_property": ["Our DFT code, r²SCAN single point with Bader charges (10 atoms, 576 k-points): 65 s on 4 vCPUs (Intel Xeon)."]}}